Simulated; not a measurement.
{"formula": "Sc3N2S", "space_group": "P6_3/mmc", "property": "orbital make-up of the electronic states", "method": {"name": "r²SCAN, with Löwdin's projections of the states", "program": "our DFT code", "known_error": "In our tests on 61 crystals, our DFT code and VASP agreed within 0.05 eV on a centre and 1 point on a share nine times in ten, but another choice of orbitals often changes a share by 10 to 60% of itself, and typically moves a centre by 0.1 eV, or by 0.3 for an early metal's d and 0.7 for a metal's p."}, "notes": ["Our DFT code projects the states on free atoms' orbitals, made orthogonal by Löwdin's method, and our own script averages over energy, so counts and shares are approximate.", "A shell's centre is the mean energy of the middle 80% of its filled states, over all its element's atoms, and its marks are the means around their 10% and 90% points. Its count includes its share of the bonds, so a formally empty shell has one too.", "What a shell has below the lowest energy that is counted, as in the 2s bands of N, O and F, is left out, so its count can be short.", "Energies are from the Fermi level, and states are counted down to −12 eV. A shell may have gaps between its marks, so its centre is a mean and needn't be a level. Weight in a distant band can pull a mark far out, and the centre too.", "Densities of states are of both spins, and are converged to about 5%, except beside narrow peaks and in dips. Those at the Fermi level are averaged over about 0.1 eV, so beside a steep edge they take in its tail.", "The rest of the states lies in shells that aren't named, such as most elements' outer s, or in no orbital, as between the atoms. Most metals' empty p shells aren't projected on, so their neighbours' counts and shares take in part of that weight.", "The d shell of Sc is wide enough to take in part of the neighbours' states, so its weight in the filled states and at the Fermi level can be too high."], "values": {"filled_shells": {"Sc 3d": {"electrons_per_atom": 1.5, "centre_eV": -3.74, "lower_mark_eV": -5.8, "upper_mark_eV": -0.5}, "N 2p": {"electrons_per_atom": 4.3, "centre_eV": -4.19, "lower_mark_eV": -5.5, "upper_mark_eV": -3.4}, "S 3p": {"electrons_per_atom": 4.8, "centre_eV": -4.83, "lower_mark_eV": -6.5, "upper_mark_eV": -2.9}}, "states_at_the_fermi_level_per_eV_per_atom": 0.21, "mean_states_per_eV_per_atom_in_ranges_from_the_fermi_level": {"−1.5 to 0 eV": 0.11, "−0.3 to 0 eV": 0.2, "0 to 0.3 eV": 0.27, "0 to 1.5 eV": 0.38}, "shares_at_the_fermi_level_percent": {"Sc 3d": 90, "N 2p": 4, "S 3p": 2, "the rest": 3}, "states_at_the_fermi_level_per_eV_per_atom_of_its_element": {"Sc 3d": 0.39, "N 2p": 0.024, "S 3p": 0.029}}, "structure": {"cell": {"a": 3.302, "c": 16.915}, "sites": [["Sc", "2a", 0, 0, 0], ["Sc", "4f", "1/3", "2/3", 0.1447], ["N", "4f", "1/3", "2/3", 0.5784], ["S", "2b", 0, 0, 0.25]], "relaxed_in": "r²SCAN", "starting_structure": "a calculated one from the Open Quantum Materials Database"}, "ground_state": {"method": "r²SCAN", "program": "our DFT code", "energy_above_hull_meV_per_atom": 21, "magnetic_order": "none"}, "notes_on_the_results": {"notes": ["Within 1.5 eV of the Fermi level the density of states, per eV and atom and averaged over about 0.1 eV, is highest (0.77) at +1.05 eV. It stays above half of that from +0.78 to +1.28 eV. Unaveraged, it is under 0.002, as in a gap or a very light band, from about −1.69 to −1.19 eV."]}, "run_times": {"this_property": ["Our DFT code, r²SCAN single point with density of states (12 atoms, 432 k-points, 2,116-point k-mesh for the density of states): 16 s on 16 vCPUs (AMD EPYC)."]}}